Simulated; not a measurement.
{"formula": "Mn14CoRu", "space_group": "Cmmm", "property": "magnetic ground state among collinear orders", "method": {"name": "r²SCAN", "program": "dft", "known_error": "On metals of V to Ni other than oxides and halides in our tests, it told rightly whether a magnet has a net moment or is an antiferromagnet in 82 of 96, made strong magnets' net moments 14% too large on average, and gave moments to 13 of 22 that have no magnetic order. Its competing phases and elements may have used any of our builds. Put on one zero, their energies agreed within 0.13 meV per atom in nine of ten, but about one magnetic run in fifty ended in another state."}, "notes": ["The moments are spins alone, and a site's is that within a sphere whose radius is about 0.4 of its atom's shortest bond.", "A label such as Mn1 counts that element's sites, in the structure's order.", "The polarisation is averaged over about 0.1 eV.", "Moments that are too large can reverse the polarisation's sign, as they do in iron.", "r²SCAN puts the magnetic metals Cr, Fe and Co too low in energy beside many of their compounds, so one that has been made can seem unstable, most of all where that element is among its competing phases.", "In our tests r²SCAN made most magnetic metals' net moments too large, a few by over half. A weak moment can be several times too large, and even a large one may not be real.", "r²SCAN's large moments on Mn made several metals' volumes over 5% too large in our tests."], "caution": "Some of these results are doubtful; see the notes after them.", "structure": {"cell": {"a": 6.363, "b": 8.443, "c": 8.448}, "sites": [["Mn", "2a", 0, 0, 0], ["Mn", "2b", 0.5, 0, 0], ["Mn", "4e", 0.25, 0.25, 0], ["Mn", "4f", 0.25, 0.25, 0.5], ["Mn", "8n", 0, 0.243, 0.2592], ["Mn", "8o", 0.2615, 0, 0.2587], ["Co", "2c", 0.5, 0, 0.5], ["Ru", "2d", 0, 0, 0.5]], "relaxed_in": "r²SCAN", "starting_structure": "a calculated one from the Alexandria database"}, "values": {"magnetic_order": "ferrimagnetic", "kind_of_order_is_decided_in_this_method": true, "net_moment_μB_per_formula_unit": 8.72, "magnetisation_T": 0.45, "site_moments_μB": {"Mn1": -3.82, "Mn2": -3.76, "Mn5": -3.73, "Mn3": 3.82, "Mn4": 3.55, "Mn6": 3.62, "Co": 1.73, "Ru": 0.41}, "spin_polarisation_at_fermi_level_percent": 0, "list_of_orders": [{"order": "the ground state's order (spins opposed in all of the Mn4–Mn5 pairs at 2.58 Å, all of the Mn1–Mn3 pairs at 2.64 Å, all of the Mn2–Mn3 pairs at 2.64 Å and all of the Mn2–Mn6 pairs at 2.66 Å)", "energy_meV_per_magnetic_atom": -292}, {"order": "spins opposed in all of the Mn4–Mn5 pairs at 2.58 Å, all of the Mn1–Mn3 pairs at 2.64 Å, all of the Mn2–Mn3 pairs at 2.64 Å and none of the Mn2–Mn6 pairs at 2.66 Å", "energy_meV_per_magnetic_atom": -246}, {"order": "spins opposed in all of the Mn4–Mn5 pairs at 2.58 Å, none of the Mn1–Mn3 pairs at 2.64 Å, all of the Mn2–Mn3 pairs at 2.64 Å and all of the Mn2–Mn6 pairs at 2.66 Å", "energy_meV_per_magnetic_atom": -246}, {"order": "parallel spins", "energy_meV_per_magnetic_atom": 0}]}, "ground_state": {"method": "r²SCAN", "program": "dft", "energy_above_hull_meV_per_atom": 27}, "notes_on_the_results": {"notes": ["By their coarse meshes of k-points, the list's energies can be several meV off.", "The crystal's relaxation moved far from the starting structure.", "The crystal's relaxation began in space group Amm2 with 16 atoms in the primitive cell, and ended within 0.03 Å of the higher symmetry of space group Cmmm.", "Spins are parallel out to 2.54 Å, and opposed in all of the Mn4–Mn5 pairs at 2.58 Å and in none of the Co–Mn4 pairs at 2.64 Å.", "This is the lowest state found from 92 collinear starts. The list's distances and energies, per Mn or Co atom, are from rougher runs with fewer k-points, on one structure close to the final one. With the two compared states relaxed and with the full k-points, this state lies 106 meV per Mn or Co atom below the state that parallel spins led to. Some spins of a parallel start turned over by themselves, so there is no relaxed parallel state to compare with. The list leaves out further states, from −236 up."]}}